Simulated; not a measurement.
{"formula": "Rb2SbB3O8", "space_group": "P2_1/c", "property": "point defect", "of": {"defect": "Mn on Sb's site"}, "method": {"name": "r²SCAN supercell at one k-point, searched from several starting structures in PBEsol, corrected for its size, and set against HSE06's band edges", "program": "VASP 6.6.1, with our DFT code for the band edges and the permittivity, and pydefect 0.10.1 for the correction", "known_error": "Twenty-nine levels of Ti to Cu, nearly all in tetrahedral semiconductors, were 0.2 eV from measured ones on average, but both in gaps of over 3.5 eV were 0.8 too high; formation energies were 0.5 eV off for Schottky and Frenkel pairs, nearly all in halides, and a like calculation of neutral oxygen vacancies was 0.8 eV off."}, "notes": ["Charges from +2 to −4 were calculated, in a supercell of 112 atoms whose images lie 11.5 Å apart. There, at one mean-value k-point, away from Γ, VASP relaxed 47 defect structures with PBEsol, and then, with r²SCAN, the best at each charge that the defect held. A relaxation stops, often at its first step in the second functional, once it is predicted to gain under 4 meV more in the first or 8 meV in the second, and that gain is counted. One that runs out of steps may have up to 50 meV left. The size correction (after Kumagai and Oba) uses a static permittivity of 6.2 to 7.1 by axis.", "Only the nearest neighbours are listed, so longer bonds may be left out.", "The remaining notes are on the crystal's structure and ground state.", "The gap in r²SCAN is typically 20 to 30% too narrow, by our tests."], "caution": "Some of these results are doubtful; see the notes after them.", "values": {"stable_charges": null, "transition_levels": null, "formation_energy_with_fermi_level_at_valence_band_top_eV": null, "formation_energy_with_fermi_level_in_mid_gap_eV": null}, "structure": {"cell": {"a": 5.97, "b": 11.368, "c": 11.376, "beta": 103.67}, "sites": [["Rb", "4e", 0.2103, 0.0995, 0.416], ["Rb", "4e", 0.2504, 0.0977, 0.0175], ["Sb", "4e", 0.3695, 0.6902, 0.7193], ["B", "4e", 0.0989, 0.1666, 0.7073], ["B", "4e", 0.2423, 0.7405, 0.4468], ["B", "4e", 0.3332, 0.5237, 0.2046], ["O", "4e", 0.0155, 0.736, 0.9015], ["O", "4e", 0.0479, 0.6526, 0.7068], ["O", "4e", 0.1507, 0.0499, 0.6631], ["O", "4e", 0.2907, 0.641, 0.1806], ["O", "4e", 0.3094, 0.2276, 0.7701], ["O", "4e", 0.3078, 0.6614, 0.5416], ["O", "4e", 0.4159, 0.7153, 0.8979], ["O", "4e", 0.4506, 0.5175, 0.7403]], "relaxed_in": "r²SCAN", "starting_structure": "a measured one from the Crystallography Open Database"}, "ground_state": {"method": "r²SCAN", "program": "our DFT code", "energy_above_hull_meV_per_atom": 0, "magnetic_order": "none"}, "notes_on_the_results": {"notes": ["The band edges are HSE06's, by our DFT code, 5.7 eV apart. Aligned by the mean electrostatic potential, HSE06's valence-band top lies 0.85 eV below r²SCAN's, and its conduction-band bottom 0.36 eV above r²SCAN's, whose gap is 4.46 eV with the supercell's settings. These values leave out spin–orbit coupling, which hardly changes the ground state's gap. Unless it is said below, a deep level stays put while those edges move, so its depth changes by that edge's shift.", "The defect's levels aren't settled, since at a charge of +2, −1, −2 and −4 a run didn't finish or didn't settle.", "The study goes on without counting those runs of the defect, so none of the numbers below is settled. That leaves no calculated state at a charge of +2, though one there may be stable. It may lie far lower, so any formation energy below may be far too high, and any charge beyond those that were calculated is a guess. As the Fermi level rises through the gap, the defect's charge goes from +1 to 0, then −1, then −2, then −4. (+1/0) lies 0.89 eV above the valence-band top and 4.78 eV below the conduction-band bottom. (0/−1) lies 1.93 eV above the valence-band top and 3.74 eV below the conduction-band bottom. (−1/−2) lies 4.41 eV above the valence-band top and 1.27 eV below the conduction-band bottom. (−2/−4) lies 5.03 eV above the valence-band top and 0.64 eV below the conduction-band bottom. It takes more than one electron at once (negative U), and there the charge −3 lies 0.53 eV higher.", "At a charge of +1, with one unpaired electron and 63% of the atoms' spin on one Mn, it has 6 O at 1.76 to 2.03 Å, where Sb had 6 O at 1.94 to 2.02 Å. At a charge of 0, with two unpaired electrons and 78% of the atoms' spin on one Mn, it has 6 O at 1.83 to 1.95 Å, where Sb had 6 O at 1.94 to 2.02 Å. At a charge of −1, with three unpaired electrons and 94% of the atoms' spin on one Mn, it has 6 O at 1.88 to 1.96 Å, where Sb had 6 O at 1.94 to 2.02 Å. At a charge of −2, with four unpaired electrons and 96% of the atoms' spin on one Mn, it has 6 O at 1.89 to 2.25 Å, where Sb had 6 O at 1.94 to 2.02 Å. At a charge of −4, with four unpaired electrons and 96% of the atoms' spin on one Mn, it has 6 O at 1.90 to 2.22 Å, where Sb had 6 O at 1.94 to 2.02 Å, and one O atom has moved 1.3 Å towards the defect's site.", "Formation energy, not settled: 1.10 eV with the Fermi level in mid-gap (1.11 eV at the valence-band top and −4.28 eV at the conduction-band bottom), under the conditions of growth that favour the defect most, with chemical potentials, counted from the elements at 0 K, of −4.01 eV for Mn and −3.09 eV for Sb, in equilibrium with O₂ gas at 1000 K and 1 bar, solid Rb₂B₄O₇ from the Materials Project, solid RbBO₂ from the Materials Project and solid Rb₃Mn₁₆O₃₂ from the Materials Project. Where the energy is below zero, the defect would form until it had moved the Fermi level.", "At a charge of 0 the defect can capture an electron from the conduction-band bottom, which frees 3.74 eV. Its luminescence isn't settled, since its levels aren't, so these numbers are only for information. The atoms then move, by 2.5 amu^½ Å in mass-weighted distance, and give 0.82 eV to phonons, so the emission peaks at 2.92 eV. Of that relaxation, 0.35 eV is the correction for the cell's size, mostly for the ions' polarisation beyond it. The motion and its forces are only those within the cell. By the forces that set off that motion, the phonons' mean energy is 104 meV, and so the Huang–Rhys factor is 7.9. That makes the band 0.69 eV wide at half its height in the cold, and 0.70 eV at 300 K. The two states' parabolas cross 2.6 eV up, which is the classical barrier to capture without light. Any error in HSE06's gap passes into these energies.", "At a charge of +2, 0, −1, −2, −3 and −4 at least one starting structure didn't settle, or rearranged the whole cell, and is left out. Where Mn has a partly filled d or f shell, its levels are less sure, since r²SCAN misplaces such a shell. The spin isn't settled, since with three unpaired electrons the charge of +1 lies only about 0.08 eV higher than with one; and with four unpaired electrons the charge of 0 lies only about 0.12 eV higher than with two."]}, "run_times": {"this_property": ["Our DFT code, r²SCAN single point (56 atoms, 16 k-points): 12 s on 16 vCPUs (Intel Xeon).", "Our DFT code, HSE06 single point with band energies (56 atoms, 8 k-points, bands at 1 k-point): 4.4 min on 32 vCPUs (Intel Xeon).", "Our DFT code, r²SCAN single point with band energies (56 atoms, 36 k-points, bands at 4 k-points): 16 s on 16 vCPUs (Intel Xeon).", "Our DFT code, r²SCAN DFPT Γ-point phonons, permittivity and Born charges with their ground state (56 atoms, 16 k-points, further k-points of its own for the field's response): 2.1 min on 16 vCPUs (AMD EPYC).", "pydefect, finite-size charge corrections, 38 runs: 2 to 4 s each on 4 vCPUs, summing to 89 s.", "Its runs, timed or not, include those on the perfect crystal, and any on an element, but not those behind its hull of competing phases."]}}